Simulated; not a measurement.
{"formula": "Ni2HfGa", "space_group": "Fm-3m", "property": "phonon spectrum", "method": {"name": "harmonic phonons by finite displacements in r²SCAN", "program": "The DFT code for the forces and phonopy 4.13 for the interpolation, with our own scripts for the force constants and sums", "known_error": "In our tests on crystals that r²SCAN makes metals without moments, the entropy at 298 K was typically 2% from the measured one and at worst 13% too low (13 crystals), the highest optical frequency at Γ, without any longitudinal shift, typically 4% and at worst 14% (14), and the zone's boundary wasn't tested."}, "notes": ["The force constants are from frozen waves at 6 distinct wavevectors, on a superlattice that is at least 12 Å across.", "The electrons are smeared by 0.15 eV, which weakens any anomaly that comes from the Fermi surface.", "The sums over the modes are given whether or not the crystal survives to each temperature, and leave out anharmonicity, thermal expansion and the electrons' part.", "The k-points can move a metal's low modes far: in our tests a denser mesh raised one by half in one metal, and made a large imaginary one real in another.", "An instability that the Fermi surface causes between the calculated wavevectors could be missed, as could a weak one to a uniform strain.", "The Debye temperature is that of a Debye spectrum with the same mean frequency, and can lie far from the usual one, which rests on the sound waves.", "The dispersion's lines are in the reciprocal axes of the conventional cell, and run from Γ up to the wave that doubles the primitive cell. A point with * is interpolated, which is least sure for the lowest branches, and can make a real mode imaginary.", "The values leave out spin–orbit coupling.", "The remaining notes are on the crystal's structure and ground state.", "A real form can lie above another if it is made at high pressure or temperature. DFT can also misrank two forms, as r²SCAN puts rutile above anatase, and hcp Co above bcc."], "values": {"has_imaginary_modes": false, "highest_frequency_cm-1": 209, "optical_frequencies_at_gamma_cm-1": [106, 106, 106, 181, 181, 181, 197, 197, 197], "frequencies_at_zone_boundary_cm-1": {"L": [58, 58, 110, 110, 123, 155, 177, 177, 180, 188, 188, 190], "X": [73, 73, 113, 139, 139, 157, 159, 159, 169, 198, 209, 209]}, "dispersion_cm-1": {"(ζ, 0, 0)": {"ζ = 0": [0, 0, 0, 106, 106, 106, 181, 181, 181, 197, 197, 197], "ζ = 1/4*": [23, 23, 59, 111, 111, 119, 174, 185, 185, 193, 193, 197], "ζ = 1/2": [48, 48, 107, 120, 120, 141, 158, 182, 182, 195, 195, 199], "ζ = 3/4*": [66, 66, 121, 131, 131, 153, 157, 168, 168, 199, 205, 205], "ζ = 1": [73, 73, 113, 139, 139, 157, 159, 159, 169, 198, 209, 209]}, "(ζ, ζ, 0)": {"ζ = 0": [0, 0, 0, 106, 106, 106, 181, 181, 181, 197, 197, 197], "ζ = 1/4*": [22, 43, 74, 116, 121, 122, 175, 182, 188, 190, 190, 196], "ζ = 1/2": [38, 87, 91, 129, 135, 159, 165, 169, 172, 187, 198, 203], "ζ = 3/4*": [62, 83, 108, 140, 144, 148, 149, 162, 179, 202, 204, 206], "ζ = 1": [73, 73, 113, 139, 139, 157, 159, 159, 169, 198, 209, 209]}, "(ζ, ζ, ζ)": {"ζ = 0": [0, 0, 0, 106, 106, 106, 181, 181, 181, 197, 197, 197], "ζ = 1/8*": [17, 17, 52, 110, 110, 115, 180, 180, 183, 194, 196, 196], "ζ = 1/4*": [35, 35, 93, 115, 115, 136, 180, 180, 183, 189, 192, 192], "ζ = 3/8*": [51, 51, 113, 113, 115, 160, 170, 178, 178, 189, 189, 192], "ζ = 1/2": [58, 58, 110, 110, 123, 155, 177, 177, 180, 188, 188, 190]}}, "density_of_states": {"bin_width_cm-1": 20, "percent_of_modes": [0, 2, 6, 7, 5, 8, 12, 14, 17, 20, 10]}, "mean_frequency_cm-1": 145, "mean_frequency_by_element_cm-1": {"Ni": 143, "Hf": 127, "Ga": 165}, "debye_temperature_of_the_mean_frequency_K": 277, "widest_gap_cm-1": 0, "zero_point_energy_meV_per_atom": 26.9, "vibrational_free_energy_meV_per_atom": {"50 K": 26, "100 K": 22, "200 K": 0, "298 K": -32, "600 K": -176, "1000 K": -426}, "vibrational_entropy_J_per_K_mol_atoms": {"50 K": 4.1, "100 K": 13.0, "200 K": 27.2, "298 K": 36.5, "600 K": 53.5, "1000 K": 66.2}, "isochoric_heat_capacity_J_per_K_mol_atoms": {"50 K": 8.1, "100 K": 17.4, "200 K": 22.6, "298 K": 23.9, "600 K": 24.7, "1000 K": 24.8}, "isochoric_specific_heat_at_298_K_J_per_g_K": 0.261, "mean_on_site_force_constant_N_per_m": {"Ni": 78, "Hf": 204, "Ga": 117}, "rms_displacement_along_one_axis_at_298_K_Å": {"Ni": 0.112, "Hf": 0.085, "Ga": 0.084}, "rms_displacement_along_one_axis_at_0_K_Å": {"Ni": 0.049, "Hf": 0.032, "Ga": 0.04}}, "structure": {"cell": {"a": 6.024}, "sites": [["Ni", "8c", 0.25, 0.25, 0.25], ["Hf", "4a", 0, 0, 0], ["Ga", "4b", 0.5, 0.5, 0.5]], "relaxed_in": "r²SCAN", "starting_structure": "a measured one from the Crystallography Open Database"}, "ground_state": {"method": "r²SCAN", "program": "dft", "energy_above_hull_meV_per_atom": 56, "magnetic_order": "none"}, "notes_on_the_results": {"notes": ["The zone's boundary is listed only where a wave doubles the cell. The softest mode there has 53% of its kinetic energy on Ni and 47% on Hf, and moves the atoms mostly across the wavevector. Ni moves furthest.", "The spectrum has no gap wider than 6 cm⁻¹.", "The remaining notes are on the crystal's structure and ground state.", "The crystal lies 56 meV per atom above another structure of this formula, one from Alexandria in space group P6_3/mmc."]}, "run_times": {"this_property": ["r²SCAN single point (4 atoms, 3,456 k-points): 11 s on 4 vCPUs (AMD EPYC).", "r²SCAN single point, 11 runs: from 26 s (4 atoms, 3,456 k-points) to 2.3 min (16 atoms, 864 k-points) on 16 vCPUs (AMD EPYC), summing to 15 min.", "phonopy, phonon spectrum and thermal properties from given force constants (4 atoms): 2 s on 4 vCPUs (AMD EPYC).", "phonopy, phonon density of states from given force constants (4 atoms): 3 s on 4 vCPUs (AMD EPYC).", "phonopy, phonon dispersion from given force constants (4 atoms): 2 s on 4 vCPUs (AMD EPYC).", "Together these used 4.0 vCPU-hours."]}}